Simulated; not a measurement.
{"formula": "HfCuSn", "space_group": "P6_3mc", "property": "phonon-limited electrical resistivity", "method": {"name": "Harmonic phonons and their coupling to the electrons by linear response in PBEsol, with spin–orbit coupling, and then the Boltzmann equation, whose result our own script scales to the converged plasma energy", "program": "dft", "known_error": "In our tests on 16 heavy metals it gave 0.6 to 1.3 times the measured resistivities, and typically 0.85 times."}, "notes": ["The mesh of phonons stands for a supercell 13 Å wide. The electrons' smearing of 0.4 eV, with which the phonons were calculated, can hide a weak charge-density wave. For the sums over the Fermi surface, the phonons and their coupling were interpolated onto a much denser mesh.", "The resistivity that is given without an axis is the inverse of the conductivity's mean over directions, the mean free path is a mean too, and the plasma energy a root mean square.", "In our tests on 19 superconductors, which were without spin–orbit coupling, λ in PBEsol missed the value inferred from experiment by a factor of 1.4 on average.", "It's in PBEsol since we don't run r²SCAN's linear response with spin–orbit coupling."], "caution": "Some of these results are doubtful; see the notes after them.", "structure": {"cell": {"a": 4.446, "c": 6.431}, "sites": [["Hf", "2a", 0, 0, 0], ["Cu", "2b", "1/3", "2/3", 0.184], ["Sn", "2b", "1/3", "2/3", 0.7555]], "relaxed_in": "r²SCAN", "starting_structure": "a calculated one from the Materials Project"}, "values": {"resistivity_300K_microohm_cm": 36, "resistivity_by_axis_300K_microohm_cm": {"a": 70, "c": 19}, "resistivity_rise_300K_percent_per_K": 0.35, "resistivity_77K_microohm_cm": 6.9, "resistivity_of_8nm_wire_along_best_of_three_axes_300K_microohm_cm": 29, "current_weighted_mean_free_path_300K_nm": 7.2, "drude_lifetime_300K_fs": 16, "electronic_thermal_conductivity_by_wiedemann_franz_300K_W_per_m_K": 20, "plasma_energy_eV": 2.9, "plasma_energy_by_axis_eV": {"a": 2.1, "c": 4.1}, "root_mean_square_fermi_speed_1e6_m_per_s": 0.42, "states_of_both_spins_at_fermi_level_per_eV_per_atom": 0.34, "electron_phonon_coupling_lambda": 0.27, "transport_electron_phonon_coupling": 0.27, "phonon_energy_below_which_half_of_the_transport_coupling_lies_meV": 12, "phonon_energy_below_which_half_of_the_resistivity_at_77K_lies_meV": 11}, "ground_state": {"method": "r²SCAN", "program": "dft", "energy_above_hull_meV_per_atom": 0, "magnetic_order": "none"}, "notes_on_the_results": {"notes": ["The values aren't for the structure given, but for the one to which it relaxes again in PBEsol without spin–orbit coupling, where its volume is 2.3% smaller.", "In μΩ cm, the resistivity is 1207 times the transport coupling, λ_tr, over the square of the plasma energy in eV, times 0.98 for how fully 300 K excites the phonons, and times 1.00 for the rest: the current favours the states that scatter least, and the bands change within kT of the Fermi level. The rise with temperature and the value at 77 K are by Ziman's formula, which at 77 K lay 10 to 80% above the full Boltzmann equation in our tests.", "The wire is a square one along c, the best of three directions at right angles, whose walls scatter every electron diffusely. Wires in other directions may differ: in our two tests on cubic metals, they gave up to 7% more in NiAl, and about twice as much in ReO₃.", "The mean free path isn't scaled to the converged plasma energy, and its convergence with the mesh for the Fermi surface wasn't checked. With an eighth of the points on the mesh for the Fermi surface, the resistivity comes out within 1%, and the wire's differs by under 1%. The full mesh's density of states is within 3% of the converged one. The phonons' own mesh wasn't refined. At q = (0.5, 0, 0) and q = (0.5, 0, 0.5) in the reciprocal axes of the cell that is given, where a distortion would double the primitive cell, the phonons are merely interpolated, so an instability there could be missed."]}, "run_times": {"this_property": ["PBEsol single point, 2 runs (6 atoms): 5 s (100 k-points) and 15 s (968 k-points) on 4 vCPUs (Intel Xeon 6975P-C).", "PBEsol relaxation (6 atoms, 486 k-points, 6 steps): 7 s on 16 vCPUs (AMD EPYC).", "PBEsol+SOC DFPT electron–phonon coupling with its ground state, Boltzmann resistivity and Eliashberg equations (6 atoms, 486 k-points, 18-point q-mesh, 9,216-point fine k- and q-mesh): 46 min on 60 vCPUs (Intel Xeon).", "Together these used 46 vCPU-hours."]}}